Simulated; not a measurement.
{"formula": "Ag2MnSnCl6", "space_group": "R-3", "property": "Bader charges", "method": {"name": "r²SCAN+U+rVV10 (U = 1.7 eV on Mn), with Bader's analysis of the density", "program": "our DFT code", "known_error": "In our tests on over 100 crystals, our DFT code's and VASP's mean charges of an element differed by 0.01 e in the median, and by about 0.3 e at most, in perchlorates, where our DFT code's match a calculation with all the electrons."}, "notes": ["A Bader charge is not an oxidation state: in a salt it's usually smaller, and in an alloy it also counts how the atoms share the space.", "Our own script averages the atoms' charges, and gives any maximum of the density on a bond between two like atoms of a non-metal or metalloid to those atoms.", "The values leave out spin–orbit coupling.", "The remaining notes are on the crystal's structure and ground state.", "In our tests on five chlorides and bromides, the gap in r²SCAN with a U was up to 1.5 eV too narrow.", "r²SCAN+U+rVV10 can choose the wrong magnetic order, or give one to a crystal that really has none."], "caution": "The crystal's structure or ground state is in some doubt; see the notes after the results.", "structure": {"cell": {"a": 6.728, "c": 19.02}, "sites": [["Ag", "6c", 0, 0, 0.3138], ["Mn", "3a", 0, 0, 0], ["Sn", "3b", 0, 0, 0.5], ["Cl", "18f", 0.0152, 0.3164, 0.0768]], "relaxed_in": "r²SCAN+U+rVV10 (U = 1.7 eV on Mn)", "starting_structure": "a calculated one from the Alexandria database"}, "values": {"mean_charges_e": {"Ag": 0.61, "Mn": 1.46, "Sn": 1.36, "Cl": -0.68}, "mean_basin_volumes_Å3": {"Ag": 19.7, "Mn": 11.3, "Sn": 21.9, "Cl": 29.0}}, "ground_state": {"method": "r²SCAN+U+rVV10", "program": "our DFT code", "energy_above_hull_meV_per_atom": 45, "magnetic_order": "antiferromagnetic"}, "notes_on_the_results": {"notes": ["The remaining notes are on the crystal's structure and ground state.", "The crystal's relaxation moved far from the starting structure.", "The crystal's relaxation began in space group R3 with 10 atoms in the primitive cell, and ended within 0.03 Å of the higher symmetry of space group R-3."]}, "run_times": {"this_property": ["Our DFT code, r²SCAN+U+rVV10 single point with Bader charges (20 atoms, 100 k-points, spin-polarised): 2.1 min on 16 vCPUs (Intel Xeon)."]}}